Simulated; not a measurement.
{"formula": "InAt", "space_group": "Cmcm", "property": "spin–orbit splittings at the band edges", "method": {"name": "r²SCAN with spin–orbit coupling", "program": "dft", "known_error": "In our tests on 11 semiconductors with no atom heavier than tellurium, r²SCAN's split-off energies were typically 5% under the measured ones (in Carrier and Wei, arXiv:cond-mat/0403409), while its gaps are usually too narrow, and its spin splittings have had only one test against measurement (Sakano et al., arXiv:1205.3005)."}, "notes": ["The bands, and so the gap, were made self-consistent with spin–orbit coupling, with no atom moved.", "The crystal has an inversion, which with time reversal keeps every level twofold, so no band's spins are split.", "Coordinates of k are in the reciprocal axes of the conventional cell.", "The remaining notes are on the crystal's structure and ground state.", "Nearly all the compounds of At from which the hull is built are copies of like elements' compounds, so a missing competing phase is likelier than usual.", "Spin–orbit coupling, left out unless a result names it, is strong in At. In our r²SCAN tests it raised four astatides' formation energies by 0.2 eV per At atom, lowered KAtF₄'s by as much, and narrowed the astatides' gaps by up to 0.9 eV.", "The ground state's two gaps alone don't show whether spin–orbit coupling has inverted the bands.", "With spin–orbit coupling a gap in r²SCAN+rVV10 is usually too narrow, unless the bands are inverted, so it needn't be nearer the real one than the gap without."], "caution": "Some of these results are doubtful; see the notes after them.", "structure": {"cell": {"a": 4.922, "b": 12.858, "c": 4.781}, "sites": [["In", "4c", 0, 0.097, 0.25], ["At", "4c", 0, 0.3539, 0.25]], "relaxed_in": "r²SCAN+rVV10", "starting_structure": "a guess, made by putting other elements into another crystal's structure, with its cell estimated from like compounds, by learned potentials and a fit to DFT's volumes"}, "values": {"r²SCAN_gap_without_the_coupling_eV": 0.9, "r²SCAN_gap_with_the_coupling_eV": 0.61, "valence_top_at": "near k = (0, 1, 0.3)", "conduction_bottom_at": "near k = (0, 1, 0.31)", "valence_spin_splitting_meV": 0, "valence_spin_splitting_coefficient_α_eV_Å": 0, "conduction_spin_splitting_meV": 0, "conduction_spin_splitting_coefficient_α_eV_Å": 0}, "ground_state": {"method": "r²SCAN+rVV10", "program": "dft", "energy_above_hull_meV_per_atom": 0, "magnetic_order": "none"}, "notes_on_the_results": {"notes": ["In so narrow a gap the coupling may have inverted the bands, which this calculation doesn't check.", "Without the coupling, neither edge is a threefold level that lies clear of the other bands, so no split-off energy is given.", "The remaining notes are on the crystal's structure and ground state.", "At its size, the gap in r²SCAN+rVV10 is typically 20 to 40% too narrow, by our tests, and can be under half the real one."]}, "run_times": {"this_property": ["r²SCAN single point, 2 runs (4 atoms): 8 s (75 k-points) and 18 s (256 k-points) on 4 vCPUs (Intel Xeon).", "r²SCAN single point with band energies, 3 runs (4 atoms, 75 k-points): from 8 s (bands at 8 k-points) to 19 s (bands at 98 k-points) on 4 vCPUs (Intel Xeon), summing to 36 s.", "r²SCAN+SOC single point with band energies (4 atoms, 75 k-points, with a search for the band edges over many further k-points): 75 s on 16 vCPUs (Intel Xeon).", "Together these used 24 vCPU-minutes."]}}